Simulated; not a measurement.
{"formula": "TbIr2B2", "space_group": "Fddd", "property": "phonon spectrum", "method": {"name": "harmonic phonons by finite displacements in r²SCAN", "program": "Our DFT code for the forces and phonopy 4.13 for the interpolation, with our own scripts for the force constants and sums", "known_error": "In our tests of r²SCAN, 11 of 136 crystals with a measured structure had an imaginary mode, and in 7 crystals whose lowest mode was at 20i to 73i cm⁻¹, VASP's lay within 9 cm⁻¹ of it."}, "notes": ["The force constants are from frozen waves at 5 distinct wavevectors, on a superlattice that is at least 10 Å across. The softest waves were calculated again with more k-points.", "The electrons are smeared by 0.15 eV, which weakens any anomaly that comes from the Fermi surface.", "The zone's boundary is listed only where a wave doubles the cell.", "In a metal an imaginary mode can depend on the functional: in our test on a compound without moments, one of about 70i cm⁻¹ in r²SCAN was a real 75 in PBEsol.", "The k-points can move a metal's low modes far: in our tests a denser mesh raised one by half in one metal, and made a large imaginary one real in another.", "A negative frequency is an imaginary one.", "Wavevectors q are in the reciprocal axes of the conventional cell. After ≡ comes the shortest equivalent one.", "Our tests of these vibrations against measurement had no crystal with a partly filled 4f shell in the core.", "The values leave out spin–orbit coupling.", "The remaining notes are on the crystal's structure and ground state.", "Tb is calculated as trivalent, with its 4f electrons held in the core, so their moment and levels are left out. Its PAW file is pslibrary's, regenerated with an added f projector that was set by agreement with VASP.", "The ground state's values with spin–orbit coupling are our DFT code's without it, plus the changes that VASP finds in r²SCAN, since our DFT code can't add it with our PAW files that hold 4f electrons in the core."], "caution": "Some of these results are doubtful; see the notes after them.", "structure": {"origin_choice": 2, "cell": {"a": 5.824, "b": 9.281, "c": 10.784}, "sites": [["Tb", "8a", 0.125, 0.125, 0.125], ["Ir", "16g", 0.125, 0.125, 0.4971], ["B", "16f", 0.125, 0.4444, 0.125]], "relaxed_in": "r²SCAN", "starting_structure": "a calculated one from the Materials Project"}, "values": {"has_imaginary_modes": true, "most_imaginary_frequency_cm-1": -10, "most_imaginary_at": "q = (1, 0, 0) ≡ (0, 1, 1)", "highest_frequency_cm-1": 836, "optical_frequencies_at_gamma_cm-1": [64, 83, 86, 95, 96, 107, 112, 118, 137, 138, 166, 183, 203, 203, 231, 289, 290, 333, 376, 475, 489, 529, 535, 704, 734, 745, 836], "frequencies_at_zone_boundary_cm-1": {"q = (1, 0, 0) ≡ (0, 1, 1)": [-10, -10, 93, 93, 98, 98, 102, 102, 134, 134, 135, 135, 165, 165, 174, 174, 192, 192, 262, 262, 371, 371, 483, 483, 509, 509, 737, 737, 767, 767], "q = (1/2, 1/2, 1/2)": [42, 44, 51, 73, 76, 87, 90, 104, 112, 127, 128, 133, 148, 166, 171, 178, 202, 222, 273, 307, 334, 352, 483, 489, 518, 521, 714, 749, 758, 791], "q = (0, 1, 0)": [50, 50, 65, 65, 76, 76, 97, 97, 130, 130, 134, 134, 177, 177, 186, 186, 201, 201, 269, 269, 381, 381, 474, 474, 520, 520, 715, 715, 785, 785], "q = (0, 0, 1)": [54, 54, 72, 72, 82, 82, 91, 91, 115, 115, 138, 138, 143, 143, 163, 163, 219, 219, 302, 302, 335, 335, 488, 488, 519, 519, 738, 738, 779, 779]}, "dispersion_cm-1": {"(ζ, 0, 0)": {"ζ = 0": [0, 0, 0, 64, 83, 86, 95, 96, 107, 112, 118, 137, 138, 166, 183, 203, 203, 231, 289, 290, 333, 376, 475, 489, 529, 535, 704, 734, 745, 836], "ζ = 1/2*": [-11, 44, 54, 73, 80, 83, 104, 108, 111, 120, 127, 129, 139, 160, 169, 178, 214, 219, 263, 327, 328, 349, 484, 485, 513, 529, 710, 751, 755, 795], "ζ = 3/4*": [-44, 38, 79, 83, 92, 97, 102, 111, 120, 126, 137, 139, 158, 160, 160, 174, 196, 212, 253, 289, 356, 364, 482, 487, 505, 520, 720, 762, 763, 763], "ζ = 1": [-10, -10, 93, 93, 98, 98, 102, 102, 134, 134, 135, 135, 165, 165, 174, 174, 192, 192, 262, 262, 371, 371, 483, 483, 509, 509, 737, 737, 767, 767]}, "(0, ζ, 0)": {"ζ = 0": [0, 0, 0, 64, 83, 86, 95, 96, 107, 112, 118, 137, 138, 166, 183, 203, 203, 231, 289, 290, 333, 376, 475, 489, 529, 535, 704, 734, 745, 836], "ζ = 1/2*": [28, 38, 53, 74, 81, 90, 102, 103, 104, 120, 120, 136, 147, 165, 190, 198, 201, 222, 274, 280, 357, 383, 480, 482, 517, 531, 707, 727, 755, 820], "ζ = 1": [50, 50, 65, 65, 76, 76, 97, 97, 130, 130, 134, 134, 177, 177, 186, 186, 201, 201, 269, 269, 381, 381, 474, 474, 520, 520, 715, 715, 785, 785]}, "(0, 0, ζ)": {"ζ = 0": [0, 0, 0, 64, 83, 86, 95, 96, 107, 112, 118, 137, 138, 166, 183, 203, 203, 231, 289, 290, 333, 376, 475, 489, 529, 535, 704, 734, 745, 836], "ζ = 1/2*": [18, 48, 54, 83, 84, 85, 92, 98, 102, 113, 120, 125, 145, 152, 174, 191, 209, 227, 292, 303, 322, 364, 480, 490, 524, 527, 729, 735, 743, 821], "ζ = 1": [54, 54, 72, 72, 82, 82, 91, 91, 115, 115, 138, 138, 143, 143, 163, 163, 219, 219, 302, 302, 335, 335, 488, 488, 519, 519, 738, 738, 779, 779]}}, "density_of_states": {"bin_width_cm-1": 50, "percent_of_modes": [5, 18, 20, 11, 6, 5, 4, 4, 0, 7, 7, 0, 0, 0, 7, 5, 1], "percent_imaginary": 0.4}, "mean_frequency_cm-1": null, "zero_point_energy_meV_per_atom": null, "vibrational_entropy_J_per_K_mol_atoms": null, "isochoric_heat_capacity_J_per_K_mol_atoms": null}, "ground_state": {"method": "r²SCAN", "program": "our DFT code", "energy_above_hull_meV_per_atom": 0, "magnetic_order_without_4f_moments": "none"}, "notes_on_the_results": {"notes": ["There are imaginary modes at 1 of the 5 wavevectors that were calculated. The lowest calculated mode is 10i cm⁻¹ at the zone-boundary point q = (1, 0, 0) ≡ (0, 1, 1). It has 79% of its kinetic energy on Tb and 17% on Ir. Tb moves furthest. So the crystal, as calculated, would probably distort at 0 K, unless zero-point motion prevents it. Heat can make such a structure stable, which harmonic phonons can't show. The interpolation between the waves goes down to 43i cm⁻¹, which may be its own error.", "The sums over the modes don't count as values, since they need every mode to be real. With every imaginary mode, which is 0.4% of all, taken as a real one of the same size, the sums over the zone give a mean frequency of 282 cm⁻¹, a zero-point energy of 52.5 meV per atom, and at 298 K an entropy of 28.9 and a heat capacity of 20.5 J/(K·mol of atoms). The lowest gap in the spectrum runs from 231 to 253 cm⁻¹.", "The dispersion's lines are in the reciprocal axes of the conventional cell, and run from Γ up to the wave that doubles the primitive cell. A point with * is interpolated, which is least sure for the lowest branches, and can make a real mode imaginary. A mode with * that lies below the lowest calculated one may be the interpolation's own error. Here the interpolation may well make the lowest modes too soft."]}, "run_times": {"this_property": ["Our DFT code, r²SCAN single point, 46 runs: from 13 s (10 atoms, 768 k-points) to 6.3 min (20 atoms, 768 k-points) on 16 vCPUs, summing to 89 min.", "phonopy, phonon spectrum and thermal properties from given force constants (10 atoms): 3 s on 4 vCPUs (AMD EPYC).", "phonopy, phonon density of states from given force constants (10 atoms): 2 s on 4 vCPUs (AMD EPYC).", "phonopy, phonon dispersion from given force constants (10 atoms): 2 s on 4 vCPUs (AMD EPYC).", "Together these used 24 vCPU-hours."]}}